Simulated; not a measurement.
{"series": "W_Mo in monolayer MoS₂", "what_changes": "the biaxial strain", "about": "These values are gathered from the members' own records, and the series may have further members that aren't given here. A pair of members is compared in the methods that have both. The methods disagree on it if two put it in opposite orders, each by more than any stated margin, and it's otherwise too close to tell if one is within that margin. Signs are counted likewise. A percentage is null where the mean size is within the margin. Agreement between methods doesn't show that they're right.", "quantities": [{"quantity": "the neutral defect's formation energy, with every element from its own phase, in eV", "methods_and_checks": ["Plane-wave DFT, of single defects or pairs in free-standing monolayers, in cells of 72 to 252 sites at Γ, with no spin–orbit coupling. Each charge's lowest shape and spin was searched for, and charged cells are corrected to a lone defect. HSE06, r²SCAN+rVV10 and rev-vdW-DF2 are relaxed on their own lattices. The screened hybrid, whose exact exchange follows the sheet's screening, is a single point on HSE06's structure. X_Y is X on a site of Y, v a vacancy, ad an adatom and i an interstitial. The levels missed their lab check, by about 15% of the gap against 12 that were measured on substrates, and ordered those no better than chance. HSE06's type of doping was right in 24 of 26 cases. No formation energy was checked against a measurement."], "members": [{"member": "-2%", "HSE06": 0.18, "r²SCAN+rVV10": 0.21, "rev-vdW-DF2": 0.18}, {"member": "0%", "HSE06": 0.16, "r²SCAN+rVV10": 0.21, "rev-vdW-DF2": 0.17}, {"member": "+2%", "HSE06": 0.14, "r²SCAN+rVV10": 0.21, "rev-vdW-DF2": 0.16}, {"member": "+4%", "HSE06": 0.13, "r²SCAN+rVV10": 0.21, "rev-vdW-DF2": 0.16}], "agreement": {"margin": 0.1, "all methods": {"on_each_member's_sign": {"agree": 4, "disagree": 0}, "on_each_pair's_order": {"agree": 0, "disagree": 0, "too_close_to_tell": 6}}, "r²SCAN+rVV10 against HSE06": {"on_each_member's_sign": {"agree": 4, "disagree": 0}, "on_each_pair's_order": {"agree": 0, "disagree": 0, "too_close_to_tell": 6}, "mean_difference": 0.0575, "mean_absolute_difference_as_percent_of_the_mean_size": 37.7, "mean_absolute_difference_in_changes_between_members_as_percent_of_their_mean_size": null}, "rev-vdW-DF2 against HSE06": {"on_each_member's_sign": {"agree": 4, "disagree": 0}, "on_each_pair's_order": {"agree": 0, "disagree": 0, "too_close_to_tell": 6}, "mean_difference": 0.015, "mean_absolute_difference_as_percent_of_the_mean_size": 9.8, "mean_absolute_difference_in_changes_between_members_as_percent_of_their_mean_size": null}}}]}